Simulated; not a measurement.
{"formula": "BaCaFeN2", "space_group": "C2/m", "property": "relaxed structure and formation energy", "method": {"name": "r²SCAN", "program": "dft", "known_error": "On compounds other than oxides and halides in our tests, it missed measured formation enthalpies by 0.06 eV per atom and volumes by 1.6% on average. Its competing phases and elements may have used any of our builds. Put on one zero, their energies agreed within 0.13 meV per atom in nine of ten, but about one magnetic run in fifty ended in another state."}, "notes": ["A learned potential took the relaxation's first steps, and DFT finished it. No distortion of lower symmetry was looked for, except any that an order of spins or orbitals brings, so the crystal may be unstable against one.", "The hull is built from a list of measured and predicted phases of these elements, in the same method. Most of those were relaxed by a learned potential and then loosely by DFT, which in a few left the potential's cell as it was.", "In our tests the cohesive energies of 22 transition metals missed by 0.4 eV per atom on average, and a compound carries its elements' errors in proportion.", "A label such as N1 counts that element's sites, in the structure's order.", "Our list of phases has no other structure of this formula, so none was compared.", "Its gap is called direct or indirect in the zone of the magnetic cell, which is twice as large as the crystal's primitive cell and folds its bands.", "r²SCAN can choose the wrong magnetic order, or give one to a crystal that really has none.", "r²SCAN puts the magnetic metals Cr, Fe and Co too low in energy beside many of their compounds, so this crystal's energy above the hull may be too high."], "caution": "Some of these results are doubtful; see the notes after them.", "structure": {"cell": {"a": 12.514, "b": 4.984, "c": 8.276, "beta": 130.36}, "sites": [["Ba", "4i", 0.0765, 0, 0.3562], ["Ca", "4i", 0.3089, 0, 0.1631], ["Fe", "4i", 0.3745, 0, 0.8845], ["N", "4i", 0.1919, 0, 0.784], ["N", "4i", 0.4917, 0, 0.8177]], "relaxed_in": "r²SCAN", "before_relaxation": {"source": "a calculated one, made by putting other elements into a structure from the Materials Project or the Crystallography Open Database and relaxing it with the learned potential PET-OMat", "space_group": "C2/m", "cell": {"a": 12.254, "b": 5.005, "c": 8.379, "beta": 129.73}, "sites": [["Ba", "4i", 0.0795, 0, 0.3555], ["Ca", "4i", 0.301, 0, 0.1589], ["Fe", "4i", 0.3766, 0, 0.8929], ["N", "4i", 0.1934, 0, 0.7843], ["N", "4i", 0.4932, 0, 0.8253]]}}, "values": {"formation_energy_eV_per_atom": -0.76, "energy_above_hull_meV_per_atom": 35, "cohesive_energy_eV_per_atom": 4.43, "band_gap_eV": 0.98, "gap_is_direct": false, "least_direct_gap_eV": 1.08, "density_g_per_cm3": 4.41, "volume_Å3_per_atom": 19.67, "magnetic_order": "antiferromagnetic", "kind_of_order_is_decided_in_this_method": true, "net_moment_μB_per_formula_unit": 0.0, "dimensions_of_bonding": 3, "is_polar": false, "nearest_neighbours_Å": {"Fe–N": 1.86, "Ca–N": 2.4, "Ba–N": 2.72}, "neighbours": {"Ba": "4 N (2 at 2.72, 1 at 2.75 and 1 at 2.83 Å) [BaN₄, all to one side, with angles of 84, 91, 113 and 132°]", "Ca": "4 N (1 at 2.40, 1 at 2.46 and 2 at 2.53 Å) [CaN₄, with angles of 80, 96, 99 and 160°]", "Fe": "3 N (1 at 1.86, 1 at 1.87 and 1 at 1.88 Å) and 1 Fe at 2.40 Å [FeN₃, flat, with angles of 101, 112 and 147°]", "N1": "1 Fe at 1.86 Å, 3 Ca (1 at 2.46 and 2 at 2.53 Å) and 2 Ba at 2.75 and 2.83 Å", "N2": "2 Fe at 1.87 and 1.88 Å (79° apart), 1 Ca at 2.40 Å and 2 Ba at 2.72 Å"}, "shortest_distances_of_other_pairs_Å": {"Ca–Fe": 2.91, "Ca–Ca": 3.24, "Ba–Fe": 3.45, "Ba–Ca": 3.61, "Ba–Ba": 3.9}, "lowest_mixture_of_other_formulas": [{"formula": "Ca2FeN2", "space_group": "C2/m", "share_of_atoms": 0.5, "formation_energy_eV_per_atom": -0.897, "structure_is_from": "the Materials Project"}, {"formula": "Ba3FeN3", "space_group": "P6_3/m", "share_of_atoms": 0.467, "formation_energy_eV_per_atom": -0.741, "structure_is_from": "the Materials Project"}, {"formula": "Fe", "share_of_atoms": 0.033}], "energy_above_that_mixture_meV_per_atom": 35}, "notes_on_the_results": {"notes": ["Through its 4 N, Ba shares edges with 1 Ba and 2 Ca, and corners with 2 Ba (Ba–N–Ba 132°), 4 Ca and 6 Fe. Through its 4 N, Ca shares edges with 2 Ba, 2 Ca and 1 Fe, and corners with 4 Ba, 2 Ca (Ca–N–Ca 160°) and 3 Fe. Through its 3 N, Fe shares edges with 1 Ca and 1 Fe, and corners with 6 Ba and 3 Ca.", "The formation energy is relative to bcc Ba, fcc Ca, ferromagnetic bcc Fe and N₂ molecules.", "Without a U, the gap in r²SCAN of a compound with moments on an open d shell can be several times too narrow."]}, "run_times": {"relaxation_and_ground_state": ["r²SCAN single point, 2 runs (10 atoms): 13 s (180 k-points, light settings) and 14 s (45 k-points, spin-polarised) on 4 vCPUs (AMD EPYC).", "r²SCAN single point, 40 runs (spin-polarised): from 8 s (10 atoms, 160 k-points, light settings) to 36 s (20 atoms, 120 k-points) on 16 vCPUs (AMD EPYC), summing to 10 min.", "r²SCAN relaxation, 6 runs (spin-polarised): from 15 s (10 atoms, 240 k-points, 2 steps) to 38 s (10 atoms, 240 k-points, 6 steps) on 16 vCPUs (AMD EPYC), summing to 2.1 min.", "r²SCAN single point with band energies, 3 runs (20 atoms, 120 k-points, spin-polarised): from 20 s (bands at 15 k-points) to 43 s (bands at 115 k-points) on 16 vCPUs (AMD EPYC), summing to 93 s.", "Together these used 3.7 vCPU-hours."]}}